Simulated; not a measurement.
{"formula": "SrCa(O2)2", "space_group": "C2/m", "property": "electronic permittivity and Born charges", "method": {"name": "HSE06 perturbation theory, with the ions held, on the structure from r²SCAN", "program": "dft", "known_error": "In our tests of HSE06 on 19 crystals without moments, the electronic permittivity was typically 2% from the measured one, and at worst 35% too low."}, "notes": ["The indices and the reflectance, at normal incidence, hold well below the gap and above the vibrations, and the polarisability is by Clausius and Mossotti's relation. A single permittivity is a mean over directions, and the single index and the reflectance follow from the mean electronic permittivity. The principal indices are listed lowest first, and the birefringence is their spread.", "Tensors have x along a and y in the plane of a and b, and a Born tensor is that of the atom at its site's listed position, with a row for each direction of the field. An element's sites are numbered in the structure's order.", "The structure's stability wasn't tested in HSE06.", "The remaining notes are on the crystal's structure and ground state.", "The gap in r²SCAN is typically 20 to 30% too narrow, by our tests."], "values": {"electronic_permittivity": 2.95, "refractive_index": 1.72, "principal_refractive_indices": [1.657, 1.684, 1.805], "birefringence": 0.148, "reflectance_below_the_gap": 0.07, "electronic_polarisability_Å3_per_formula_unit": 7.73, "electronic_permittivity_tensor": [[3.1, 0, -0.24], [0, 2.84, 0], [-0.24, 0, 2.91]], "born_charges_e": [{"site": "Sr", "mean": 2.48, "tensor": [[2.32, 0, 0.17], [0, 2.76, 0], [-0.01, 0, 2.37]]}, {"site": "Ca", "mean": 2.49, "tensor": [[2.49, 0, 0.02], [0, 2.62, 0], [0.06, 0, 2.36]]}, {"site": "O1", "mean": -1.26, "tensor": [[-1.29, 0, -0.06], [0, -1.31, 0], [0.03, 0, -1.19]]}, {"site": "O2", "mean": -1.22, "tensor": [[-1.12, 0, -0.04], [0, -1.38, 0], [-0.06, 0, -1.18]]}]}, "structure": {"cell": {"a": 6.164, "b": 4.777, "c": 5.591, "beta": 92.58}, "sites": [["Sr", "2a", 0, 0, 0], ["Ca", "2d", 0, 0.5, 0.5], ["O", "4i", 0.1102, 0, 0.452], ["O", "4i", 0.4127, 0, 0.0882]], "relaxed_in": "r²SCAN", "starting_structure": "a calculated one from the Open Quantum Materials Database"}, "ground_state": {"method": "r²SCAN", "program": "dft", "energy_above_hull_meV_per_atom": 37, "magnetic_order": "none"}, "notes_on_the_results": {"notes": ["The remaining notes are on the crystal's structure and ground state.", "Another structure of this formula, one from OQMD in space group C2, lies 19 meV per atom below the crystal."]}, "run_times": {"this_property": ["HSE06 single point (6 atoms, 64 k-points): 9 s on 16 vCPUs (AMD EPYC).", "HSE06 DFPT permittivity and Born charges with their ground state (6 atoms, 64 k-points, 256-point k-mesh for the field's response in a reduced basis, 840-point k-mesh for the sum of the electric susceptibility, 3×3×3 k-mesh for the exact exchange in that response): 18 min on 32 vCPUs (AMD EPYC).", "Together these used 9.6 vCPU-hours."]}}